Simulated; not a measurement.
{"formula": "C6H8N2", "space_group": "P2_1/c", "property": "lattice thermal conductivity", "of": {"temperature_K": 600}, "method": {"name": "the phonons' Boltzmann equation with three-phonon, four-phonon and isotope scattering, and wave-like tunnelling between branches, on forces from r²SCAN+rVV10", "program": "The DFT code, phono3py 4.13 and FourPhonon 1.3, with our own scripts for the force constants", "known_error": "In our tests near 300 K, some in PBEsol, crystals that were too anharmonic for this method or had imaginary modes came out at 0.3 to 4 times the measured value."}, "notes": ["An element's sites are numbered in the order in which the structure lists them.", "Wavevectors q are in the reciprocal axes of the conventional cell.", "The remaining notes are on the crystal's structure and ground state.", "In a crystal of molecules, the gap in r²SCAN+rVV10 was typically 35 to 45% narrower than by G₀W₀ in our tests."], "caution": "Some of these results are doubtful; see the notes after them.", "structure": {"cell": {"a": 5.441, "b": 4.861, "c": 10.626, "beta": 106.1}, "sites": [["C", "4e", 0.0217, 0.0473, 0.125], ["C", "4e", 0.1771, 0.1869, 0.0612], ["C", "4e", 0.3709, 0.1078, 0.631], ["H", "4e", 0.0433, 0.0863, 0.2284], ["H", "4e", 0.333, 0.594, 0.0845], ["H", "4e", 0.3717, 0.0901, 0.7334], ["H", "4e", 0.4383, 0.6678, 0.8735], ["N", "4e", 0.1533, 0.1368, 0.9345]], "relaxed_in": "r²SCAN+rVV10", "starting_structure": "a measured one from the Crystallography Open Database"}, "values": {"conductivity_W_per_m_K": null}, "ground_state": {"method": "r²SCAN+rVV10", "program": "dft", "energy_above_hull_meV_per_atom": 165, "magnetic_order": "none"}, "notes_on_the_results": {"notes": ["The conductivity isn't settled, since the calculation gives its phonons a mean width of 39.9% of their frequencies, counting none as over 100%, which is too wide for the method, whose limit is 8%. That width may be the method's error, since the crystal has stiff bonds, with phonons up to 3125 cm⁻¹, and where such bonds swing, as in a molecular ion, this method can overstate four-phonon scattering. Without four-phonon scattering, whose calculated rates are unsure once they are so high, the mean width would be 5.2%. The fitted force constants give no imaginary phonon.", "Much of the heat would pass by tunnelling between modes, which this method overestimates in a crystal of weakly bound layers, chains or molecules. The solution itself came to 3.53 W/(m K), as a mean over directions. That and the figures below may be far off, and count as no values. In our tests, crystals that were too anharmonic mostly came out at 0.4 to 0.9 times their measured conductivities, but CuI at 4 times. The force constants were fitted to the forces in 70 randomly displaced supercells, with Born charges found by perturbation theory with r²SCAN.", "By direction, the solution came to 3.15 W/(m K) along a, 2.93 along b and 4.71 along c, and its principal values are 2.93, 2.93 and 4.72. The lowest lies along b. The lowest isn't settled, since much of it is tunnelling between modes, which this method overestimates across weakly bound layers or chains. The middle principal value, 2.93, may be too high, since 96% of it is tunnelling between modes, which this method overestimates across weakly bound chains or molecules.", "The heat capacity is 2.86 MJ/(m³ K). In displacements as large as classical thermal motion's, the cubic forces are 17% of the harmonic ones. The strongest bonds set that figure, which says little of a loosely held atom. Over all the modes, most of which carry little heat, the phonons' widths are on average 39.9% of their frequencies, and would be 5.2% without four-phonon scattering. Four-phonon collisions make 46% of the scattering of those that carry the heat.", "Half of the heat is carried by phonons below 45 cm⁻¹, and nine tenths below 99, in a spectrum that reaches 3125 and whose widest gap runs from 1605 to 3030. Half is carried by free paths of over 1.9 nm, in modes that hold 0.49% of the heat capacity. Half is carried by phonons that are faster than 2.2 km/s, and half by those that live longer than 0.82 ps. These medians follow whichever modes still carry the heat, so more scattering can raise them.", "By frequency, 45% of the heat is carried below 40 cm⁻¹, and from there, in steps of 20 cm⁻¹, the shares are 29, 12, 4, 4, 1, 0 and 0%, with 5% above 180. By branch, counted from the lowest at each wavevector, the first 6 carry 31, 24, 26, 3, 3 and 2%, and the other 90 together 11%.", "These are the 8 modes with the largest shares of the heat on this mesh of 147 wavevectors, each with its number of equivalent wavevectors, its frequency, speed and lifetime, and their joint share: branch 3 at q = (0, 0, 1/3), ×2, 49 cm⁻¹, 3.8 km/s, 1.6 ps, 7.3%; branch 1 at q = (0, 1/7, 1/3), ×4, 32 cm⁻¹, 2.1 km/s, 2.4 ps, 5.7%; branch 3 at q = (1/7, 0, −1/3), ×2, 51 cm⁻¹, 3.9 km/s, 1.1 ps, 5.3%; branch 3 at q = (1/7, 0, 0), ×2, 30 cm⁻¹, 3.3 km/s, 1.7 ps, 4.4%; branch 2 at q = (1/7, 1/7, 0), ×4, 33 cm⁻¹, 2.6 km/s, 1.2 ps, 3.9%; branch 2 at q = (0, 0, 1/3), ×2, 29 cm⁻¹, 2.1 km/s, 2.0 ps, 3.0%; branch 3 at q = (0, 1/7, 0), ×2, 34 cm⁻¹, 3.3 km/s, 0.99 ps, 3.0%; branch 1 at q = (1/7, 1/7, 0), ×4, 21 cm⁻¹, 1.7 km/s, 2.3 ps, 3.0%. The modes nearest Γ also stand for the longer waves that the mesh misses, so their shares, and those of the lowest frequencies, depend on the mesh. The four-phonon rates are sampled at random, so the lifetime and share of a mode that is scattered mostly that way can be far off.", "It would be 8% higher without four-phonon scattering, the same with one isotope of each element, and the same by relaxation times. Tunnelling between modes gives 96% of it, or 3.4 W/(m K), which is left out of the shares of the heat above. In grains of 100 nm, whose walls scatter every phonon, it is 3.52 W/(m K), or 100% as much. That includes 3.4 W/(m K) of tunnelling, which was calculated again with the walls' scattering added to the modes' widths. Of the heat in those grains, tunnelling aside, half is carried below 45 cm⁻¹ and nine tenths below 102, and the lowest three branches carry 81%. Tunnelling isn't calculated again for the mean values without four-phonon scattering and with one isotope of each element, but is held at 3.4 W/(m K).", "By the fitted force constants, the lowest optical mode at Γ is 64 cm⁻¹, moving the atoms mostly along a, with 66% of its kinetic energy on C (22% on C2 and 22% on C1) and 27% on N; and the lowest mode of the waves that double the cell, at q = (0, 0, 1/2), is 33 cm⁻¹, with 66% of its kinetic energy on C (24% on C1 and 23% on C3) and 24% on N. Under 40 cm⁻¹ the fit can be off by tens of cm⁻¹, and can hide a weak instability. A mode can be low because its atoms are heavy, so these shares needn't show which atom is held most loosely.", "At 600 K its phonons are strongly damped. Heat then also shifts their frequencies, which is left out, and can change the value by a third or more. The widths and the four-phonon share may be too high, and the conductivity too low, since the crystal has stiff bonds, with phonons up to 3125 cm⁻¹, and where such bonds swing, as in a molecular ion, this method can overstate four-phonon scattering. Hydrogen's zero-point motion is large, and its effect on the force constants is left out. In our test, r²SCAN gave LiH 1.5 times its measured conductivity, and NaH 3 times a pressed pellet's.", "In its harmonic spectrum, by frozen waves, a mode at Γ or on the zone's boundary is too soft, beside the calculation's noise, to be sure of its frequency or that it's real.", "The remaining notes are on the crystal's structure and ground state.", "Its volume ends 9% smaller than in the measured structure from which it began. The calculation leaves out thermal and zero-point expansion.", "Another structure of this formula, a measured one (COD 2236849) in space group P2_1/c too, made of separate C₆H₈N₂ molecules whose atoms are bonded differently, lies 43 meV per atom below the crystal."]}, "run_times": {"this_property": ["Drawing of randomly displaced supercells: 3 s on 4 vCPUs (AMD EPYC).", "r²SCAN+rVV10 single point, 74 runs: from 5 s (96 atoms, 2×2×2 k-mesh) to 47 s (160 atoms, 2×2×2 k-mesh) on 16 vCPUs, summing to 15 min.", "r²SCAN DFPT permittivity and Born charges with their ground state (32 atoms, 60 k-points, further k-points of its own for the field's response): 8 s on 16 vCPUs (AMD EPYC).", "phono3py and FourPhonon, phonon Boltzmann transport with three-phonon scattering and randomly sampled four-phonon processes, after a fit of force constants to given forces (32 atoms, 147 three-phonon q-points): 13 min on 16 vCPUs (AMD EPYC).", "Together these used 7.5 vCPU-hours."]}}